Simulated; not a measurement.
{"formula": "BaPd3As2", "space_group": "C2/m", "property": "electric field gradients and quadrupole couplings", "method": {"name": "r²SCAN", "program": "dft", "known_error": "In our tests on 74 crystals, 83 quadrupole couplings of various elements lay typically 10% from the measured ones, and within 25% four times in five, though small ones can be far off."}, "notes": ["The gradients are for atoms at rest. Vzz is the tensor's principal value of largest size. A coupling is the size of eQVzz/h, for the isotope's tabulated quadrupole moment Q (Stone, IAEA, INDC(NDS)-0833, 2021). A site's number counts its element's sites in the structure's order."], "caution": "Some of these results are doubtful; see the notes after them.", "values": {"sites": {"Ba": {"Vzz_1e21_V_per_m2": -5.59, "asymmetry": 0.17, "isotope": "137Ba", "quadrupole_coupling_size_MHz": 31.9, "highest_NQR_line_MHz": 16.0}, "Pd1": {"Vzz_1e21_V_per_m2": null}, "Pd2": {"Vzz_1e21_V_per_m2": null}, "Pd3": {"Vzz_1e21_V_per_m2": null}, "As1": {"Vzz_1e21_V_per_m2": -7.9, "asymmetry": 0.14, "Vzz_axis": "at 14° to its shortest bond (to Pd)", "isotope": "75As", "quadrupole_coupling_size_MHz": 59.4, "highest_NQR_line_MHz": 29.8}, "As2": {"Vzz_1e21_V_per_m2": 16.0, "asymmetry": 0.45, "Vzz_axis": "towards a neighbouring As", "isotope": "75As", "quadrupole_coupling_size_MHz": 120, "highest_NQR_line_MHz": 62.2}}}, "structure": {"cell": {"a": 16.014, "b": 4.192, "c": 7.903, "beta": 113.36}, "sites": [["Ba", "4i", 0.1536, 0, 0.0683], ["Pd", "4i", 0.0469, 0, 0.3728], ["Pd", "4i", 0.315, 0, 0.5587], ["Pd", "4i", 0.4102, 0, 0.3328], ["As", "4i", 0.1838, 0, 0.6621], ["As", "4i", 0.4781, 0, 0.813]], "relaxed_in": "r²SCAN", "starting_structure": "a calculated one from the Alexandria database"}, "ground_state": {"method": "r²SCAN", "program": "dft", "energy_above_hull_meV_per_atom": 40, "magnetic_order": "none"}, "notes_on_the_results": {"notes": ["In 10²¹ V/m², Vzz comes out as +3.05 (asymmetry 0.65) at Pd1, +3.37 (asymmetry 0.50) at Pd2 and −3.59 (asymmetry 0.20) at Pd3. That isn't given as a value, since it's what is left of large parts that cancel, on which our codes have disagreed.", "By Löwdin's projections, As1's p orbital along the axis of Vzz holds 1.27 electrons, and the two across it 1.17 each on average; As2's p orbital along the axis of Vzz holds 1.03 electrons, and the two across it 1.27 each on average. These counts move charge from anions to cations, so they compare only between sites with like neighbours, and to about 0.03 electron. In our tests such counts followed large changes of a gradient, but not always those of about 10%.", "At Ba, a coarser mesh of k-points may change the gradient by up to a quarter, or by 0.04 × 10²¹ V/m² where it is small."]}, "run_times": {"this_property": ["r²SCAN single point with electric field gradients, 2 runs (12 atoms): 18 s (384 k-points) and 35 s (864 k-points) on 16 vCPUs (AMD EPYC).", "r²SCAN single point (12 atoms, 384 k-points): 31 s on 16 vCPUs (AMD EPYC).", "Together these used 22 vCPU-minutes."]}}